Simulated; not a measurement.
{"formula": "Y4PSe3", "space_group": "I4/mmm", "property": "plasma frequency and Fermi velocity", "method": {"name": "r²SCAN", "program": "The DFT code and BoltzTraP2 26.3.1", "known_error": "In our tests on 28 metals, its plasma frequencies missed the measured ones by 13% in the median and were mostly too high, most of all in the magnets Fe and FeSn, at 1.7 and 2.6 times the measured."}, "notes": ["BoltzTraP2 interpolated the bands from 278 irreducible k-points. The sums over the Fermi surface are at 300 K, without spin–orbit coupling. The plasma frequency is Drude's, unscreened. All electrons are taken to have one mean free path λ, which isn't calculated. Correlations that make electrons heavier are left out."], "values": {"plasma_frequency_eV": 4.97, "rms_fermi_velocity_1e5_m_per_s": 7.84, "resistivity_times_mean_free_path_1e-16_ohm_m2": 16.5, "lowest_plasma_frequency_eV": 3.14, "highest_plasma_frequency_eV": 5.67, "resistivity_times_mean_free_path_along_best_axis_1e-16_ohm_m2": 12.9, "resistivity_times_mean_free_path_along_worst_axis_1e-16_ohm_m2": 37.0}, "structure": {"cell": {"a": 5.728, "c": 11.54}, "sites": [["Y", "4c", 0, 0.5, 0], ["Y", "4e", 0, 0, 0.235], ["P", "2a", 0, 0, 0], ["Se", "2b", 0, 0, 0.5], ["Se", "4d", 0, 0.5, 0.25]], "relaxed_in": "r²SCAN", "starting_structure": "a calculated one, made by putting other elements into a structure from the Materials Project or the Crystallography Open Database and relaxing it with the learned potential PET-OMat"}, "ground_state": {"method": "r²SCAN", "program": "dft", "energy_above_hull_meV_per_atom": 17, "magnetic_order": "none"}, "notes_on_the_results": {"notes": ["The plasma frequency is 5.67 eV in the ab plane and 3.14 along c, with a root mean square of 4.97. On their own k-mesh, these sums have 0.36 states per eV and atom at the Fermi level.", "The resistivity times λ is 12.9 × 10⁻¹⁶ Ω m² in the ab plane and 37.0 along c, with a harmonic mean of 16.5.", "The remaining notes are on the crystal's structure and ground state.", "The crystal lies 17 meV per atom above another structure of this formula, one from Alexandria in space group Cmmm."]}, "run_times": {"this_property": ["r²SCAN single point with band energies, 2 runs (8 atoms, 245 k-points): 12 s (bands at 46 k-points) and 17 s (bands at 105 k-points) on 4 vCPUs (AMD EPYC).", "r²SCAN single point with band energies, 3 runs (8 atoms, 245 k-points): from 11 s (bands at 278 k-points) to 14 s (bands at 320 k-points) on 16 vCPUs (AMD EPYC), summing to 38 s.", "BoltzTraP2, band interpolation and Boltzmann transport, 3 runs (8 atoms): from 7 s (4 bands, 46 irreducible k-points) to 9 s (5 bands, 278 irreducible k-points) on 4 vCPUs (AMD EPYC), summing to 24 s.", "Together these used 14 vCPU-minutes."]}}